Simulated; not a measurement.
{"formula": "Cs2LiMnO4", "space_group": "Cmc2_1", "property": "band gap", "method": {"name": "HSE06, without phonons or spin–orbit coupling", "program": "dft", "known_error": "In our tests on 44 magnetic insulators of 3d metals, HSE06 missed the measured gap, mostly an edge of absorption, by 0.7 eV on average, and was usually too wide."}, "notes": ["Excitations within a partly filled d shell can absorb light far below this gap.", "Coordinates of k are in the reciprocal axes of the conventional cell.", "The remaining notes are on the crystal's structure and ground state.", "r²SCAN+U can choose the wrong magnetic order, or give one to a crystal that really has none."], "caution": "The crystal's structure or ground state is in some doubt; see the notes after the results.", "values": {"band_gap_eV": 3.69, "gap_type": "indirect", "valence_top_at": "zone-boundary point k = (0, 0, 0.5)", "conduction_bottom_at": "zone-boundary point k = (0.5, 0.5, 0.5)", "least_direct_gap_eV": 3.75, "least_direct_gap_at": "zone-boundary point k = (0, 0, 0.5)", "sizes_of_the_largest_moments_within_atomic_spheres_μB": {"Mn": 1.56}}, "structure": {"cell": {"a": 5.985, "b": 12.121, "c": 8.179}, "sites": [["Cs", "4a", 0, 0.0707, 0], ["Cs", "4a", 0, 0.3934, 0.1406], ["Li", "4a", 0, 0.2079, 0.4192], ["Mn", "4a", 0, 0.3017, 0.7005], ["O", "4a", 0, 0.1647, 0.6525], ["O", "4a", 0, 0.3611, 0.5121], ["O", "8b", 0.2339, 0.3366, 0.8036]], "relaxed_in": "r²SCAN+U (U = 1.7 eV on Mn)", "starting_structure": "a calculated one from the Materials Project"}, "ground_state": {"method": "r²SCAN+U", "program": "dft", "energy_above_hull_meV_per_atom": 0, "band_gap_eV": 2.26, "magnetic_order": "antiferromagnetic", "kind_of_order_is_decided_in_this_method": false}, "notes_on_the_results": {"notes": ["The remaining notes are on the crystal's structure and ground state.", "The magnetic order is undecided, since the lowest states are too close to rank with confidence.", "The gap depends on the order: in r²SCAN+U and on the same k-points, another state, with a net moment of 2.0 μB per formula unit, has a gap that is 0.06 eV narrower."]}, "run_times": {"this_property": ["HSE06 single point (16 atoms, 32 k-points, spin-polarised): 43 s on 16 vCPUs (Intel Xeon 6975P-C)."]}}